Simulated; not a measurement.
{"formula": "ScAl3C3", "space_group": "P6_3/mmc", "property": "point defect", "of": {"defect": "Mg on Sc's site"}, "method": {"name": "DD-RSH-CAM supercell at one k-point, with the atoms held where r²SCAN left them after a search in PBEsol, and corrected for its size", "program": "VASP 6.6.1, with our DFT code for the band gap and the permittivities, and pydefect 0.10.1 for the correction", "known_error": "Four deep acceptors' levels were 0.4 to 1.2 eV deeper than measured."}, "notes": ["Only the nearest neighbours are listed, so longer bonds may be left out.", "A shallow level's depth isn't the hybrid's own, since the model takes its mass and permittivity from the study in r²SCAN.", "The remaining notes are on the crystal's structure and ground state.", "In an intermetallic compound, boride, carbide or silicide of a transition metal, the gap in r²SCAN can be too wide as well as too narrow."], "caution": "Some of these results are doubtful; see the notes after them.", "structure": {"cell": {"a": 3.346, "c": 16.722}, "sites": [["Sc", "2a", 0, 0, 0], ["Al", "2c", "1/3", "2/3", 0.25], ["Al", "4f", "1/3", "2/3", 0.6295], ["C", "2d", "1/3", "2/3", 0.75], ["C", "4f", "1/3", "2/3", 0.0869]], "relaxed_in": "r²SCAN", "starting_structure": "a measured one from the Crystallography Open Database"}, "values": {"host_band_gap_eV": 0.77, "stable_charges": [0, -1], "transition_levels": [{"charges": "0/-1", "above_valence_band_eV": 0.0, "below_conduction_band_eV": 0.77, "kind": "shallow acceptor"}]}, "ground_state": {"method": "r²SCAN", "program": "our DFT code", "energy_above_hull_meV_per_atom": 0, "magnetic_order": "none"}, "notes_on_the_results": {"notes": ["Charges from +1 to −1 were calculated, in a supercell of 126 atoms whose images lie 10.0 Å apart. There, at one mean-value k-point, away from Γ, VASP relaxed six defect structures with PBEsol, and then, with r²SCAN, the best at each charge that the defect held. A relaxation stops, often at its first step in the second functional, once it is predicted to gain under 4 meV more in the first or 8 meV in the second, and that gain is counted. One that runs out of steps may have up to 50 meV left. The size correction (after Kumagai and Oba) uses a static permittivity of 22 to over 200 by axis.", "VASP then ran DD-RSH-CAM on two of the defect's structures and on the perfect cell, with the atoms held. Those are the states that were stable in r²SCAN or might become so, and the hybrid hasn't tested any other charge. The valence-band top is the perfect cell's highest level, moved by r²SCAN's step from its k-point to the true top, and the gap of 0.8 eV is DD-RSH-CAM's by our DFT code. DD-RSH-CAM's share of exact exchange falls from 100% at short range to 10% at long range, which is the inverse of the crystal's electronic permittivity, and is half way between at 0.4 Å.", "As the Fermi level rises through the gap, the defect's charge goes from 0 to −1. (0/−1) is shallow: no deeper state of its hole was found, and a hydrogen-like model with a calculated band mass of 0.34 free-electron masses binds it by under 0.01 eV. No positive state was found to be stable in the gap.", "Counting from the valence-band top, the study from r²SCAN's energies, in HSE06's gap of 0.7 eV, has (0/−1) shallow, under 0.01 eV from the valence-band top by a hydrogen-like model.", "At a charge of −1, it has 6 C at 2.49 Å and 6 Al at 2.87 Å, where Sc had 6 C at 2.42 Å and 6 Al at 2.90 Å.", "In DD-RSH-CAM some of the charge is in a band at a charge of 0, so that state is left out.", "These further numbers aren't settled. A state at a charge of 0 isn't counted, since some of the charge is in a band. If it is counted, then by DD-RSH-CAM's own states, at 0 and −1, (0/−1) lies 0.37 eV inside the valence band. The energy of so spread a hole depends on the cell. At its one k-point, the perfect crystal's highest filled level lies 0.60 eV below the valence-band top, and the hole gains up to 0.16 eV by exchange with itself."]}, "run_times": {"this_property": ["Our DFT code, r²SCAN DFPT permittivity and Born charges with their ground state (14 atoms, 128 k-points, 363-point k-mesh for the density and further k-points of its own for the field's response): 24 s on 16 vCPUs (AMD EPYC).", "Our DFT code, RPA@r²SCAN dielectric matrix at one q-point with its ground state (14 atoms, 9 k-points, 676 empty bands, 150 eV screening cutoff): 9 s on 16 vCPUs (AMD EPYC).", "Our DFT code, DD-RSH-CAM single point (14 atoms, 128 k-points): 32 s on 16 vCPUs (AMD EPYC).", "Our DFT code, r²SCAN single point (14 atoms, 98 k-points): 6 s on 4 vCPUs (AMD EPYC).", "Our DFT code, HSE06 single point (14 atoms, 128 k-points): 22 s on 16 vCPUs (AMD EPYC).", "Our DFT code, r²SCAN single point with band energies (14 atoms, 162 k-points, bands at 4 k-points): 6 s on 4 vCPUs (AMD EPYC).", "Our DFT code, r²SCAN DFPT Γ-point phonons, permittivity and Born charges with their ground state (14 atoms, 128 k-points, 363-point k-mesh for the density and further k-points of its own for the field's response): 25 s on 16 vCPUs (AMD EPYC).", "Our DFT code, r²SCAN DFPT Γ-point phonons with their ground state (14 atoms, 507 k-points): 32 s on 16 vCPUs (AMD EPYC).", "pydefect, finite-size charge corrections, 7 runs: 2 to 6 s each on 4 vCPUs (AMD EPYC), summing to 30 s.", "Its runs, timed or not, include those on the perfect crystal, and the semilocal search for the defect's structures."]}}